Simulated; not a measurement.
{"formula": "CuTiTeO6", "space_group": "C2/c", "property": "Bader charges", "method": {"name": "r²SCAN+U (U = 3 eV on Cu and 1.4 eV on Ti), with Bader's analysis of the density", "program": "our DFT code", "known_error": "In our tests on over 100 crystals, our DFT code's and VASP's mean charges of an element differed by 0.01 e in the median, and by about 0.3 e at most, in perchlorates, where our DFT code's match a calculation with all the electrons."}, "notes": ["A Bader charge is not an oxidation state: in a salt it's usually smaller, and in an alloy it also counts how the atoms share the space.", "Our own script averages the atoms' charges, and gives any maximum of the density on a bond between two like atoms of a non-metal or metalloid to those atoms.", "The values leave out spin–orbit coupling.", "The remaining notes are on the crystal's structure and ground state.", "In our tests on ten oxides and oxychlorides of divalent Cu, the gap in r²SCAN with a U missed measured ones by 0.4 eV on average, and was from 1.0 too narrow to 0.4 too wide.", "r²SCAN+U can choose the wrong magnetic order, or give one to a crystal that really has none.", "With a U, an order of the d orbitals can distort a crystal far more than it really does."], "caution": "The crystal's structure or ground state is in some doubt; see the notes after the results.", "values": {"mean_charges_e": {"Cu": 1.35, "Ti": 2.39, "Te": 3.44, "O": -1.2}, "mean_basin_volumes_Å3": {"Cu": 10.2, "Ti": 6.8, "Te": 8.4, "O": 12.7}}, "structure": {"cell": {"a": 4.96, "b": 9.102, "c": 9.016, "beta": 91.07}, "sites": [["Cu", "4a", 0, 0, 0], ["Ti", "4e", 0, 0.3069, 0.25], ["Te", "4e", 0, 0.6331, 0.25], ["O", "8f", 0.1575, 0.4751, 0.3644], ["O", "8f", 0.1796, 0.1467, 0.3707], ["O", "8f", 0.1829, 0.2192, 0.8616]], "relaxed_in": "r²SCAN+U (U = 3 eV on Cu and 1.4 eV on Ti)", "starting_structure": "a calculated one from the Alexandria database"}, "ground_state": {"method": "r²SCAN+U", "program": "our DFT code", "energy_above_hull_meV_per_atom": 67, "magnetic_order": "antiferromagnetic"}, "notes_on_the_results": {"notes": ["The remaining notes are on the crystal's structure and ground state.", "The crystal's relaxation began in space group P-31c with 18 atoms in the primitive cell, and didn't keep that symmetry.", "The crystal lies 67 meV per atom above another structure of this formula, one from our own calculations in space group Pc."]}, "run_times": {"this_property": ["Our DFT code, r²SCAN+U single point with Bader charges (36 atoms, 96 k-points, spin-polarised): 73 s on 16 vCPUs (AMD EPYC)."]}}